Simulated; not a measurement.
{"formula": "Zn2Cr3O8", "space_group": "P-1", "property": "effective masses", "method": {"name": "r²SCAN+U without spin–orbit coupling or phonons, as the bare bands' conductivity masses, averaged over each edge's carriers at 300 K", "program": "The DFT code and BoltzTraP2 26.3.1"}, "notes": ["A carrier's mass is the harmonic mean over directions.", "The distance to the next band is the least at one k-point, among the states within 0.1 eV of the edge.", "A density-of-states mass is that of one band with both spins which would hold as many carriers.", "The moments are held in their order, which a real crystal may have lost at 300 K. Another order, even of nearly the same energy, can halve or double a heavy mass.", "These masses can depend strongly on the U, and with the same U two codes differed by a quarter in one of our tests. Real carriers in such a crystal may hop as small polarons, which are left out.", "Coordinates of k are in the reciprocal axes of the conventional cell.", "The remaining notes are on the crystal's structure and ground state.", "r²SCAN+U can choose the wrong magnetic order, or give one to a crystal that really has none.", "With a U, an order of the d orbitals can distort a crystal far more than it really does."], "caution": "Some of these results are doubtful; see the notes after them.", "structure": {"cell": {"a": 4.978, "b": 5.828, "c": 5.841, "alpha": 60.27, "beta": 71.6, "gamma": 89.42}, "sites": [["Zn", "2i", 0.1471, 0.6863, 0.6256], ["Cr", "1a", 0, 0, 0], ["Cr", "2i", 0.4874, 0.2597, 0.0039], ["O", "2i", 0.2451, 0.8626, 0.8047], ["O", "2i", 0.2544, 0.8916, 0.2193], ["O", "2i", 0.2638, 0.335, 0.7864], ["O", "2i", 0.2831, 0.3824, 0.2215]], "relaxed_in": "r²SCAN+U (U = 1 eV on Cr)", "starting_structure": "a calculated one from the Alexandria database"}, "values": {"electron_mass_mₑ": 3.7, "electron_masses_by_direction_mₑ": {"at 18° from [1−10]": 2.4, "at 15° from c": 3.1, "at 14° from [11−1]": 13}, "electron_density_of_states_mass_mₑ": 4.7, "effective_density_of_conduction_states_at_300_K_per_cm3": 2.6e+20, "conduction_bottom_at": "near k = (−0.33, 0.26, 0.04)", "distance_to_the_next_conduction_band_of_its_spin_eV": 0.17, "distance_to_the_conduction_bottom_of_the_other_spin_eV": 1.79, "hole_mass_mₑ": 1.9, "hole_masses_by_direction_mₑ": {"at 6° from b": 1.0, "at 7° from the normal to the bc plane": 2.1, "at 24° from the normal to the ab plane": 9.8}, "hole_density_of_states_mass_mₑ": 2.1, "effective_density_of_valence_states_at_300_K_per_cm3": 7.8e+19, "valence_top_at": "zone-boundary point k = (0.5, 0, 0.5)", "distance_to_the_next_valence_band_of_its_spin_eV": 0.17, "distance_to_the_valence_top_of_the_other_spin_eV": 0.95}, "ground_state": {"method": "r²SCAN+U", "program": "dft", "energy_above_hull_meV_per_atom": 81, "magnetic_order": "ferromagnetic"}, "notes_on_the_results": {"notes": ["The gap of these bands, 0.48 eV, is well under HSE06's, 1.93, but HSE06 can overstate the gaps of such compounds, so either may be the nearer.", "The real crystal may be a metal, without these band edges.", "The remaining notes are on the crystal's structure and ground state.", "The crystal's relaxation began in space group C2/m with 13 atoms in the primitive cell, and didn't keep that symmetry.", "Another structure of this formula, one from the Materials Project in space group P6_3mc, lies 10 meV per atom below the crystal.", "In our tests on oxides of tetravalent or pentavalent Cr, so narrow a gap in r²SCAN with a U was typically a quarter of HSE06's. So it may be several times too narrow, though the only one that we could set against measurement was too wide."], "on_the_method": {"known_error": "We have no test on magnets or on bands as narrow as its electrons', whose masses depend strongly on the functional and the U, and whose real carriers often hop as small polarons."}}, "run_times": {"this_property": ["r²SCAN+U single point with band energies, 6 runs (13 atoms, 384 k-points, spin-polarised): from 22 s (bands at 2 k-points) to 41 s (bands at 320 k-points) on 16 vCPUs (AMD EPYC), summing to 3.3 min.", "BoltzTraP2, band interpolation and Boltzmann transport (13 atoms, 6 bands, 716 irreducible k-points): 21 s on 4 vCPUs (AMD EPYC).", "Together these used 54 vCPU-minutes."]}}